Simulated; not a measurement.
{"formula": "Sn2P2S6", "space_group": "Pc", "property": "an insulator's band gap by Slater's half-occupation idea, a semilocal stand-in for GW", "method": {"name": "the DFT-1/2 method, starting from the crystal as relaxed in r²SCAN", "program": "VASP 6.6.1; Quantum ESPRESSO 7.5 for the free atoms' tabulated potentials", "run_in": "PBEsol-1/2", "in_general": "Ferreira, Marques and Teles's method (2008) adds to PBEsol the change in an atom's potential on losing half an electron, cut off to give the widest gap. It is self-consistent, without spin–orbit coupling. Quantum ESPRESSO's atomic code gives that change in the potential, and VASP the levels. Our own scripts trim the change, add it to the PAW data, choose the shells and radii, and find the band edges.", "caveats": ["Its base functional and its rule for d shells were kept here partly because the alternatives overshot measured gaps further, and this crystal may have been among those compared."]}, "caution": "Some of these results are doubtful; see the notes after them.", "structure": {"cell": {"a": 6.601, "b": 7.577, "c": 11.885, "beta": 123.88}, "sites": [["Sn", "2a", 0, 0.1042, 0], ["Sn", "2a", 0.4599, 0.3623, 0.5175], ["P", "2a", 0.08, 0.3628, 0.6414], ["P", "2a", 0.3289, 0.1435, 0.7708], ["S", "2a", 0.101, 0.0527, 0.2494], ["S", "2a", 0.3121, 0.4507, 0.1524], ["S", "2a", 0.4889, 0.0681, 0.6723], ["S", "2a", 0.5569, 0.2309, 0.9612], ["S", "2a", 0.8575, 0.2513, 0.4562], ["S", "2a", 0.905, 0.4525, 0.726]], "relaxed_in": "r²SCAN", "starting_structure": "a measured one from the Crystallography Open Database"}, "values": {"band_gap_in_PBEsol-1/2_in_eV": 2.99, "excess_of_the_least_direct_gap_over_the_band_gap_in_PBEsol-1/2_in_eV": 0.09}, "notes_on_the_results": {"notes": ["Band gap in PBEsol-1/2, by VASP, on the structure that r²SCAN gave: 2.99 eV, indirect, from the zone-boundary point k = (0, 0.5, 0) to a point near k = (0.5, 0.12, −1). The least direct gap is 3.08 eV, at the zone-boundary point k = (0.5, 0, −1). Here k is in the reciprocal axes of the conventional cell.", "In plain PBEsol, the valence top's projection on the atoms' orbitals is 62% S p and 26% Sn s. Half an electron was taken from each of S 3p and Sn 5s.", "The radii were scanned on a coarser k-mesh, where plain PBEsol gives a gap of 2.03 eV. Each shell was scanned with the other kept shells corrected. With S 3p's potential cut off at 1.46, 1.70 and 1.99 Å, the gap is 2.94, 3.05 and 2.92 eV, against 2.15 without it, so 1.69 Å was taken, at the peak of a curve through those. With Sn 5s's potential cut off at 1.11, 1.30 and 1.52 Å, the gap is 3.00, 3.05 and 3.00 eV, against 2.82 without it, so 1.29 Å was taken, at the peak of a curve through those.", "With the correction, the projection is 58% S p and 27% Sn s at the valence top, and 45% Sn p, 21% S p and 13% P s at the conduction bottom. The tin and lead chalcogenides that we tested have such a top too, and their gaps came out too wide by about 0.6 eV or more, partly for want of spin–orbit coupling.", "Band gap in r²SCAN itself, by our DFT code in the ground state: 2.38 eV, indirect, from a point near k = (0.06, 0.29, −0.07) to a point near k = (0.5, 0.21, −1)."], "on_the_method": {"caveats": ["With the correction, the projection is 58% S p and 27% Sn s at the valence top, and 45% Sn p, 21% S p and 13% P s at the conduction bottom. The tin and lead chalcogenides that we tested have such a top too, and their gaps came out too wide by about 0.6 eV or more, partly for want of spin–orbit coupling."]}}, "run_times": {"this_calculation": ["VASP, PBEsol-1/2 ground state and band-edge search, with the coarser runs that choose the correction (20 atoms, 24 k-points): 22 min on 16 vCPUs (AMD EPYC)."]}}